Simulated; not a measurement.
{"fragment": "SiH2Cl", "formula": "SiH2Cl", "face": "MnP-type RhSi(011)", "about": "Part of a network of reactions for the thermal atomic layer deposition of RhSi on itself. The slab was cut from the crystal at rev-vdW-DF2's lattice (a = 5.570, b = 3.107, c = 6.393 Å), and is 7.0 Å thick, with its lowest 50% of atoms held and Si outermost. In rev-vdW-DF2 it had the lowest surface energy of 38 endings of 9 low-index faces that aren't polar, each in its smallest cell, at chemical potentials midway between those of the film's equilibria with its two neighbouring solids. In rev-vdW-DF2's tests of this slab with Cl, CO and an adatom, a finer k-mesh than the energies' moved an energy of adsorption by up to 0.02 eV (1.2%), and more held layers by 0.05 eV (3.8%), where the percentages are of those energies' mean size. The film is taken to be this form of the crystal, though it may grow in another, or be amorphous.", "method": "Plane-wave PAW DFT. rev-vdW-DF2 made the structures and vibrations, from starts that learned potentials proposed, and r²SCAN+rVV10, optB88-vdW and RPBE are single points on those structures. optB88-vdW is close kin to rev-vdW-DF2, so their agreement shows little, and RPBE has no dispersion, so it binds large fragments too weakly. A star marks what is adsorbed. Each fragment is alone in its cell on a clean face, where a film that grows is crowded and rough. Energies are electronic, with no zero-point energy unless they say so. The slab is Rh48Si48, with its lowest 48 atoms held, in a cell of 1.58 nm² by 22.5 Å, with a dipole correction. Its k-mesh is 2×2 shifted for structures and 2×2 shifted for energies, which are extrapolated from a Gaussian smearing of 0.2 eV. Each energy had a search for lower electronic states. rev-vdW-DF2's also tested for a magnet, and the other methods have spin only where it found one. Free molecules and solids were relaxed in rev-vdW-DF2 too, in cells and meshes of their own, and each method has one cutoff for them and the slab. Atoms count as bonded within 1.22 times the sum of their covalent radii plus 0.1 Å, and hollows of different stacking aren't told apart. Wavenumbers are with the slab held still, so by the reduced mass the stretch of a bond to one of its atoms is too low, by up to about half where that atom is much the lighter.", "search": "The learned potential PET-MAD relaxed 40 starts, which were made by docking it at random sites. It then tried 16 changes to the lowest. Another learned potential relaxed 96 more starts. DFT relaxed 5 of the proposed structures.", "known_errors": ["Against 9 binding energies of H, O and small molecules on Ru, Rh and Ir, derived from measurements, the mean absolute error was 0.33 eV (29% of the mean size) in rev-vdW-DF2, 0.49 (43%) in r²SCAN+rVV10, 0.33 (29%) in optB88-vdW and 0.29 (25%) in RPBE. In rev-vdW-DF2, all of them were too strong. RPBE's error is mostly that of NH₃ and two alkanes, which it binds too weakly or not at all. In rev-vdW-DF2, 7 differences between them of over 0.2 eV (0.61 on average) were 25% off, and 100% had the right sign. So rev-vdW-DF2 missed our pass mark (0.2 eV and 25%, with differences under 50% off and 85% right in sign). Trends between faces are barely tested. No measured case had a halogen, a precursor or a large ligand, or was on Mo or a compound.", "A random 75 early fragments were searched again, about three times as hard and from another seed. In rev-vdW-DF2 that found a state over 0.1 eV lower (3% of a mean formation energy) in 6 of them, by at most 0.8 eV. The larger ones among them had had about 50 to 65 starts on PET-MAD, where later ones have 112."], "first_starts_that_became_something_else_on_PET-MAD": {"SiHCl* + H*": 1}, "formation_energy_eV": {"reaction": "SiH4(g) + HCl(g) → SiH2Cl* + 1.5 H2(g)", "rev-vdW-DF2": -2.17, "r²SCAN+rVV10": -2.31, "optB88-vdW": -2.09, "RPBE": -1.35, "range": "0.96 eV, 48% of their mean size (0.22 eV without RPBE)", "signs": "agree"}, "in_rev-vdW-DF2": {"bonded": "Si to 2 Rh; H to 1 Rh; Cl to 1 Si", "bonds_to_the_slab_Å": {"Si1–Rh(s)": [2.31, 2.45], "H2–Rh(s)": [1.88], "Cl4–Si(s)": [2.46]}, "own_bonds_Å": {"Si1–H2": 1.61, "Si1–H3": 1.49, "Si1–Cl4": 2.23}, "bader_charge_e": 0.12, "bader_charges_e": {"Si1": 1.97, "H2": -0.52, "H3": -0.63, "Cl4": -0.7}, "work_function_eV": {"clean": 4.84, "with_it": 4.72}, "d_band_centre_of_the_bonded_atoms_when_clean_eV": -2.06, "largest_move_of_a_slab_atom_Å": 0.25, "wavenumbers_cm-1": "72 93 154 214 314 359 475 664 729 1008 1566 2155", "poses_and_their_eV_above_it_on_the_structures_mesh": [["Si to 2 Rh; H to 1 Rh; Cl to 1 Si", 0.0], ["Si to 2 Rh; H to 1 Rh", 0.12], ["Si to 1 Rh and 1 Si; H to 1 Si", 0.37], ["Si to 2 Rh", 0.43]], "structure_Å": "Si1 0.00 0.00 1.38; H2 0.81 -1.38 1.51; H3 0.53 0.88 2.46; Cl4 -1.86 -0.73 2.38; Rh(s) -0.70 0.70 -0.71; Rh(s) 1.32 -1.22 -0.29; Si(s) -2.69 -0.49 0.08"}, "doubts": ["Some of these results are doubtful; see the notes after them."], "notes_on_the_results": {"doubts": ["In DFT 1 of its 5 starts didn't stay whole, and the lowest of those became SiH2* + Cl*, so this minimum may be a high and short-lived one, whose energy is no guide to how strongly the face binds it."]}, "run_times": ["a search for a fragment's poses with the learned potential PET-MAD (100 atoms): 187 s on 16 vCPUs (AMD EPYC).", "relaxations with a learned potential, and not DFT (100 atoms): 15 s on one shared H100.", "rev-vdW-DF2 relaxation of a slab, 6 runs (96 to 100 atoms): 34 to 181 s each on 16 vCPUs (AMD EPYC).", "rev-vdW-DF2 single point on a slab, with a search for lower electronic states, 3 runs (96 to 100 atoms): 20 to 224 s each on 16 vCPUs (AMD EPYC).", "r²SCAN+rVV10 single point on a slab, with a search for lower electronic states, 2 runs (96 to 100 atoms): 98 to 156 s each on 16 vCPUs (AMD EPYC).", "optB88-vdW single point on a slab, with a search for lower electronic states, 2 runs (96 to 100 atoms): 25 to 34 s each on 16 vCPUs (AMD EPYC).", "RPBE single point on a slab, with a search for lower electronic states, 2 runs (96 to 100 atoms): 19 to 30 s each on 16 vCPUs (AMD EPYC).", "rev-vdW-DF2 force constants of an adsorbate by finite differences in the DFT code (100 atoms): 320 s on 16 vCPUs (AMD EPYC)."]}